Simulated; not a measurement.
{"formula": "LaSc3(BO3)4", "space_group": "C2/c", "property": "phonon spectrum", "method": {"name": "harmonic phonons by finite displacements in r²SCAN", "program": "The DFT code for the forces and phonopy 4.13 for the interpolation, with our own scripts for the force constants and sums", "known_error": "In our tests of r²SCAN on insulators without moments, the highest optical frequency at Γ, without any longitudinal shift, was typically 1.3% from the measured one (91 crystals) and the entropy at 298 K 1.2% (62), with nine in ten within about 6 and 4%, but one soft polar mode was 30% too low."}, "notes": ["The force constants are from frozen waves at 6 distinct wavevectors, on a superlattice that is at least 12 Å across.", "The LO–TO splitting is from Born charges and ε∞ found by perturbation theory with r²SCAN.", "The optical frequencies at Γ are without the shift of the longitudinal modes.", "The sums over the modes are given whether or not the crystal survives to each temperature, and leave out anharmonicity and thermal expansion.", "An instability between the calculated wavevectors could be missed, as could a weak one to a uniform strain.", "The Debye temperature is that of a Debye spectrum with the same mean frequency, and can lie far from the usual one, which rests on the sound waves.", "The dispersion's lines are in the reciprocal axes of the conventional cell, and run from Γ up to the wave that doubles the primitive cell. A point with * is interpolated, which is least sure for the lowest branches, and can make a real mode imaginary. At ζ = 0 the longitudinal modes have their shift for that direction. Only the lowest and the highest modes are listed, and … stands for the rest.", "Wavevectors q are in the reciprocal axes of the conventional cell. After ≡ comes the shortest equivalent one.", "The remaining notes are on the crystal's structure and ground state.", "The gap in r²SCAN is typically 20 to 30% too narrow, by our tests."], "values": {"has_imaginary_modes": false, "highest_frequency_cm-1": 1426, "optical_frequencies_at_gamma_cm-1": [45, 46, 64, 85, 86, 96, 114, 115, 127, 133, 141, 149, 155, 164, 165, 167, 170, 175, 179, 188, 191, 193, 202, 206, 213, 226, 229, 231, 233, 239, 241, 242, 246, 259, 265, 269, 269, 275, 279, 279, 280, 282, 294, 298, 300, 307, 320, 321, 330, 332, 335, 337, 354, 355, 361, 366, 373, 376, 377, 379, 386, 387, 389, 417, 422, 426, 444, 447, 452, 575, 577, 583, 594, 599, 602, 611, 617, 630, 631, 649, 650, 650, 656, 662, 662, 698, 719, 723, 733, 736, 739, 741, 748, 955, 956, 964, 969, 977, 980, 988, 991, 1208, 1212, 1221, 1226, 1232, 1241, 1245, 1247, 1260, 1262, 1263, 1267, 1298, 1309, 1322, 1355], "highest_longitudinal_frequency_at_gamma_cm-1": 1426, "frequencies_at_zone_boundary_cm-1": {"q = (0, 0, 1/2)": [32, 32, 55, 55, 65, 65, 90, 90, 97, 97, 118, 118, 150, 150, 156, 156, 158, 158, 170, 170, 176, 176, 193, 193, 198, 198, 207, 207, 223, 223, 227, 227, 237, 237, 246, 246, 265, 265, 270, 270, 273, 273, 283, 283, 292, 292, 305, 305, 308, 308, 334, 334, 337, 337, 346, 346, 360, 360, 365, 365, 376, 376, 381, 381, 402, 402, 424, 424, 449, 449, 479, 479, 577, 577, 588, 588, 602, 602, 613, 613, 631, 631, 650, 650, 653, 653, 662, 662, 719, 719, 729, 729, 741, 741, 749, 749, 956, 956, 966, 966, 979, 979, 989, 989, 1210, 1210, 1223, 1223, 1242, 1242, 1254, 1254, 1262, 1262, 1269, 1269, 1315, 1315, 1353, 1353], "q = (1/2, 1/2, 0)": [45, 59, 74, 76, 91, 93, 111, 123, 124, 129, 136, 137, 144, 158, 158, 170, 174, 179, 180, 188, 190, 199, 202, 206, 207, 213, 219, 221, 224, 226, 231, 237, 242, 243, 251, 257, 258, 262, 265, 276, 277, 280, 296, 296, 301, 304, 308, 314, 321, 322, 329, 335, 337, 341, 344, 349, 355, 361, 367, 367, 371, 372, 380, 382, 392, 400, 419, 424, 426, 451, 456, 463, 575, 584, 587, 590, 591, 600, 601, 604, 630, 636, 642, 646, 650, 652, 658, 658, 707, 711, 721, 734, 737, 744, 746, 756, 959, 959, 964, 966, 981, 982, 986, 988, 1212, 1217, 1224, 1229, 1232, 1234, 1241, 1249, 1256, 1260, 1283, 1308, 1310, 1318, 1362, 1408], "q = (1/2, 1/2, 1/2)": [49, 58, 70, 72, 76, 101, 106, 117, 131, 132, 136, 141, 146, 149, 155, 173, 173, 177, 177, 180, 189, 195, 200, 203, 209, 215, 220, 222, 223, 228, 237, 237, 244, 247, 251, 252, 255, 258, 270, 277, 284, 285, 286, 295, 302, 313, 317, 318, 318, 322, 333, 335, 342, 344, 348, 350, 354, 357, 368, 369, 372, 373, 377, 381, 392, 407, 409, 420, 432, 436, 448, 463, 575, 585, 586, 589, 594, 594, 604, 604, 633, 634, 642, 644, 649, 654, 657, 661, 704, 712, 731, 733, 736, 743, 747, 751, 957, 961, 964, 966, 980, 983, 987, 988, 1210, 1219, 1226, 1230, 1234, 1237, 1240, 1240, 1252, 1277, 1285, 1296, 1311, 1329, 1336, 1413], "q = (1, 0, 0) ≡ (0, 1, 0)": [69, 71, 80, 92, 93, 100, 115, 117, 135, 148, 149, 149, 150, 154, 167, 171, 173, 182, 184, 194, 194, 197, 204, 212, 218, 218, 229, 231, 234, 236, 239, 241, 246, 255, 260, 261, 263, 279, 287, 288, 292, 293, 299, 304, 305, 307, 316, 318, 331, 332, 337, 340, 342, 347, 348, 353, 353, 363, 368, 370, 379, 381, 388, 392, 395, 396, 397, 424, 437, 437, 446, 466, 572, 577, 579, 581, 591, 591, 593, 603, 630, 633, 636, 638, 646, 647, 651, 654, 703, 704, 723, 728, 732, 746, 750, 751, 960, 963, 965, 968, 980, 982, 987, 988, 1202, 1206, 1215, 1226, 1228, 1228, 1237, 1261, 1267, 1270, 1286, 1297, 1340, 1363, 1370, 1413], "q = (1, 0, 1/2) ≡ (0, 1, 1/2)": [75, 75, 87, 87, 95, 95, 112, 112, 143, 143, 149, 149, 157, 157, 164, 164, 179, 179, 183, 183, 204, 204, 211, 211, 222, 222, 229, 229, 232, 232, 245, 245, 251, 251, 261, 261, 274, 274, 283, 283, 290, 290, 297, 297, 312, 312, 319, 319, 324, 324, 336, 336, 340, 340, 349, 349, 357, 357, 367, 367, 375, 375, 384, 384, 399, 399, 422, 422, 441, 441, 460, 460, 573, 573, 581, 581, 591, 591, 598, 598, 630, 630, 638, 638, 647, 647, 651, 651, 704, 704, 725, 725, 737, 737, 752, 752, 962, 962, 967, 967, 981, 981, 987, 987, 1204, 1204, 1221, 1221, 1227, 1227, 1244, 1244, 1266, 1266, 1319, 1319, 1323, 1323, 1400, 1400]}, "dispersion_cm-1": {"(ζ, 0, 0)": {"ζ = 0": [0, 0, 0, 46, 58, 64, 85, 86, 96, 114, 115, 127, 133, 141, 149, 155, 164, "…", 1284, 1309, 1322, 1355, 1383], "ζ = 1/2*": [62, 72, 77, 86, 90, 92, 102, 106, 116, 124, 125, 145, 157, 158, 165, "…", 1302, 1316, 1332, 1377, 1381], "ζ = 1": [69, 71, 80, 92, 93, 100, 115, 117, 135, 148, 149, 149, 150, 154, 167, "…", 1297, 1340, 1363, 1370, 1413]}, "(0, ζ, 0)": {"ζ = 0": [0, 0, 0, 45, 46, 64, 86, 93, 95, 114, 115, 127, 133, 141, 149, 155, 164, "…", 1298, 1309, 1322, 1325, 1426], "ζ = 1/2*": [48, 59, 73, 78, 88, 90, 98, 111, 127, 130, 144, 145, 155, 162, 165, "…", 1297, 1319, 1345, 1357, 1419], "ζ = 1": [69, 71, 80, 92, 93, 100, 115, 117, 135, 148, 149, 149, 150, 154, 167, "…", 1297, 1340, 1363, 1370, 1413]}, "(0, 0, ζ)": {"ζ = 0": [0, 0, 0, 46, 47, 64, 85, 86, 101, 114, 115, 133, 137, 141, 149, 155, 164, "…", 1271, 1309, 1322, 1351, 1355], "ζ = 1/4*": [20, 25, 46, 49, 55, 67, 79, 91, 96, 103, 113, 140, 142, 143, 146, "…", 1271, 1311, 1320, 1352, 1355], "ζ = 1/2": [32, 32, 55, 55, 65, 65, 90, 90, 97, 97, 118, 118, 150, 150, 156, 156, 158, 158, 170, 170, 176, 176, 193, 193, 198, 198, 207, 207, 223, 223, "…", 1254, 1254, 1262, 1262, 1269, 1269, 1315, 1315, 1353, 1353]}}, "density_of_states": {"bin_width_cm-1": 100, "percent_of_modes": [5, 14, 18, 17, 5, 5, 8, 7, 0, 7, 0, 0, 10, 3, 1]}, "mean_frequency_cm-1": 521, "mean_frequency_by_element_cm-1": {"La": 118, "Sc": 285, "B": 894, "O": 489}, "debye_temperature_of_the_mean_frequency_K": 999, "widest_gap_cm-1": 209, "branch_groups": [{"branches": 72, "range_cm-1": [0, 513], "kinetic_energy_percent": {"O": 61, "Sc": 24}}, {"branches": 8, "range_cm-1": [568, 617], "kinetic_energy_percent": {"O": 87, "B": 11}}, {"branches": 8, "range_cm-1": [629, 665], "kinetic_energy_percent": {"O": 85, "B": 13}}, {"branches": 8, "range_cm-1": [698, 790], "kinetic_energy_percent": {"B": 69, "O": 30}}, {"branches": 4, "range_cm-1": [955, 969], "kinetic_energy_percent": {"O": 99}}, {"branches": 4, "range_cm-1": [977, 991], "kinetic_energy_percent": {"O": 99}}, {"branches": 16, "range_cm-1": [1200, 1426], "kinetic_energy_percent": {"B": 73, "O": 27}}], "zero_point_energy_meV_per_atom": 96.8, "vibrational_free_energy_meV_per_atom": {"50 K": 97, "100 K": 96, "200 K": 89, "298 K": 76, "600 K": 6, "1000 K": -138}, "vibrational_entropy_J_per_K_mol_atoms": {"50 K": 0.9, "100 K": 3.5, "200 K": 9.8, "298 K": 15.5, "600 K": 28.5, "1000 K": 40.0}, "isochoric_heat_capacity_J_per_K_mol_atoms": {"50 K": 2.0, "100 K": 6.1, "200 K": 12.3, "298 K": 15.9, "600 K": 21.2, "1000 K": 23.3}, "isochoric_specific_heat_at_298_K_J_per_g_K": 0.625, "mean_on_site_force_constant_N_per_m": {"La": 171, "Sc": 261, "B": 611, "O": 322}, "rms_displacement_along_one_axis_at_298_K_Å": {"La": 0.087, "Sc": 0.07, "B": 0.075, "O": 0.093}, "rms_displacement_along_one_axis_at_0_K_Å": {"La": 0.037, "Sc": 0.041, "B": 0.052, "O": 0.059}, "rms_displacement_by_axis_at_298_K_Å": {"La": {"a": 0.088, "b": 0.085, "c": 0.087}, "Sc": {"a": 0.071, "b": 0.068, "c": 0.072}, "B": {"a": 0.077, "b": 0.07, "c": 0.08}, "O": {"a": 0.096, "b": 0.088, "c": 0.099}}}, "structure": {"cell": {"a": 7.732, "b": 9.886, "c": 12.071, "beta": 105.32}, "sites": [["La", "4e", 0, 0.0372, 0.25], ["Sc", "4e", 0, 0.575, 0.25], ["Sc", "8f", 0.0487, 0.2509, 0.5258], ["B", "8f", 0.2014, 0.3056, 0.2258], ["B", "8f", 0.246, 0.025, 0.0002], ["O", "8f", 0.0684, 0.24, 0.1468], ["O", "8f", 0.0994, 0.0922, 0.9334], ["O", "8f", 0.11, 0.4063, 0.9313], ["O", "8f", 0.1634, 0.2717, 0.7061], ["O", "8f", 0.2025, 0.4428, 0.2417], ["O", "8f", 0.245, 0.1145, 0.4935]], "relaxed_in": "r²SCAN", "starting_structure": "a measured one from the Crystallography Open Database"}, "ground_state": {"method": "r²SCAN", "program": "dft", "energy_above_hull_meV_per_atom": 0, "magnetic_order": "none"}, "notes_on_the_results": {"notes": ["The zone's boundary is listed only where a wave doubles the cell. The softest mode there has 50% of its kinetic energy on La, 28% on O and 17% on Sc. La moves furthest.", "The remaining notes are on the crystal's structure and ground state.", "The crystal's relaxation began in space group Cc with 40 atoms in the primitive cell, and ended within 0.03 Å of the higher symmetry of space group C2/c."]}, "run_times": {"this_property": ["r²SCAN single point, 275 runs: from 8 s (40 atoms, 32 k-points) to 1.8 min (80 atoms, 16 k-points) on 16 vCPUs, summing to 2.3 h.", "r²SCAN DFPT permittivity and Born charges with their ground state (40 atoms, 24 k-points, further k-points of its own for the field's response): 39 s on 16 vCPUs (Intel Xeon).", "phonopy, phonon spectrum and thermal properties from given force constants (40 atoms): 17 s on 4 vCPUs (AMD EPYC).", "phonopy, phonon density of states from given force constants (40 atoms): 6 s on 4 vCPUs (AMD EPYC).", "phonopy, phonon dispersion from given force constants (40 atoms): 3 s on 4 vCPUs (AMD EPYC).", "Together these used 37 vCPU-hours."]}}